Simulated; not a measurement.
{"formula": "La3Si6N11", "space_group": "P4bm", "property": "relaxed structure and formation energy", "method": {"name": "r²SCAN", "program": "dft", "known_error": "On compounds other than oxides and halides in our tests, it missed measured formation enthalpies by 0.06 eV per atom and volumes by 1.6% on average. Its competing phases and elements may have used any of our builds. Put on one zero, their energies agreed within 0.13 meV per atom in nine of ten, but about one magnetic run in fifty ended in another state."}, "notes": ["A learned potential took the relaxation's first steps, and DFT finished it. No distortion of lower symmetry was looked for, except any that an order of spins or orbitals brings, so the crystal may be unstable against one.", "The hull is built from a list of measured and predicted phases of these elements, in the same method. Most of those were relaxed by a learned potential and then loosely by DFT, which in a few left the potential's cell as it was.", "A label such as La1 counts that element's sites, in the structure's order.", "The formation energy is relative to double hcp La, diamond Si and N₂ molecules.", "Our list of phases has no other structure of this formula, so none was compared.", "The gap in r²SCAN is typically 20 to 30% too narrow, by our tests."], "structure": {"cell": {"a": 10.197, "c": 4.85}, "sites": [["La", "2a", 0, 0, 0], ["La", "4c", 0.181, 0.681, 0.0132], ["Si", "4c", 0.3833, 0.8833, 0.0442], ["Si", "8d", 0.0783, 0.2094, 0.5344], ["N", "2b", 0.5, 0, 0.0696], ["N", "4c", 0.3463, 0.8463, 0.6981], ["N", "8d", 0.0744, 0.233, 0.1817], ["N", "8d", 0.0799, 0.822, 0.6406]], "relaxed_in": "r²SCAN", "before_relaxation": {"source": "a measured one from the Crystallography Open Database", "space_group": "P4bm", "cell": {"a": 10.199, "c": 4.842}, "sites": [["La", "2a", 0, 0, 0], ["La", "4c", 0.181, 0.681, 0.0186], ["Si", "4c", 0.3834, 0.8834, 0.0439], ["Si", "8d", 0.0781, 0.2098, 0.5344], ["N", "2b", 0.5, 0, 0.0717], ["N", "4c", 0.3473, 0.8473, 0.6958], ["N", "8d", 0.0739, 0.2332, 0.1807], ["N", "8d", 0.0803, 0.8221, 0.6388]]}}, "values": {"formation_energy_eV_per_atom": -1.529, "energy_above_hull_meV_per_atom": 0, "cohesive_energy_eV_per_atom": 6.15, "band_gap_eV": 3.45, "gap_is_direct": true, "least_direct_gap_eV": 3.45, "density_g_per_cm3": 4.87, "volume_Å3_per_atom": 12.61, "magnetic_order": "none", "dimensions_of_bonding": 3, "is_polar": true, "nearest_neighbours_Å": {"Si–N": 1.69, "La–N": 2.53}, "neighbours": {"La1": "8 N (4 at 2.64 and 4 at 2.65 Å), 8 Si (4 at 3.21 and 4 at 3.45 Å) and 4 La at 3.74 Å", "La2": "8 N at 2.53 to 2.87 Å, 5 Si (1 at 2.92, 2 at 3.11 and 2 at 3.39 Å) and 2 La at 3.74 Å [2 more N at 3.52 Å]", "Si1": "4 N (1 at 1.69, 2 at 1.73 and 1 at 1.76 Å), 3 La (1 at 2.92 and 2 at 3.11 Å) and 4 Si (2 at 2.99 and 2 at 3.07 Å) [SiN₄ tetrahedron, angles 103 to 115°]", "Si2": "4 N at 1.72 to 1.78 Å, 5 Si at 2.99 to 3.22 Å and 1 La at 3.21 Å [SiN₄ tetrahedron, angles 102 to 115°]", "N1": "2 Si at 1.69 Å (172° apart) and 2 La at 2.62 Å", "N2": "3 Si (1 at 1.76 and 2 at 1.78 Å) and 1 La at 2.83 Å", "N3": "2 Si at 1.73 Å (120° apart) and 3 La (1 at 2.65, 1 at 2.68 and 1 at 2.87 Å)", "N4": "2 Si at 1.72 and 1.74 Å (137° apart) and 2 La at 2.53 and 2.64 Å"}, "lowest_mixture_of_other_formulas": [{"formula": "LaSi3N5", "space_group": "P2_12_12_1", "share_of_atoms": 0.787, "formation_energy_eV_per_atom": -1.477, "structure_is_from": "the Materials Project"}, {"formula": "La5Si3N9", "space_group": "Cmce", "share_of_atoms": 0.212, "formation_energy_eV_per_atom": -1.586, "structure_is_from": "the Materials Project"}], "energy_above_that_mixture_meV_per_atom": -29}, "measured": ["Measured at an unlisted temperature: a = 10.199 Å and c = 4.842 Å (Yamane et al., Acta Crystallographica E, 2014; COD 2239525). The relaxed volume is 0.1% larger. In the measured cell, the relaxed fractional coordinates put every atom within 0.03 Å of its measured place.", "Measured: volume 12.59 Å³/atom (293 K, diffraction)."], "notes_on_the_results": {"notes": ["Through its 8 N, La1 shares faces with 4 La, edges with 4 Si, and corners with 8 Si. Through its 8 N, La2 shares faces with 2 La and 1 Si, edges with 4 Si, and corners with 5 La and 6 Si. Through its 4 N, Si1 shares a face with 1 La, edges with 2 La, and corners with 2 La and 5 Si (Si–N–Si 120 to 172°). Through its 4 N, Si2 shares edges with 2 La, and corners with 4 La and 5 Si (Si–N–Si 119 to 137°).", "The relaxed crystal is itself among the listed phases, one from the Materials Project, and the Materials Project or the COD lists a sample in its space group.", "No moments survive from a start with parallel spins.", "The band gap is direct, at Z. The conduction bands are as low at a point near k = (0, 0, 0.37), to within 0.01 eV. Here k is in the reciprocal axes of the conventional cell."]}, "run_times": {"relaxation_and_ground_state": ["The learned potential PET-MAD, first guess at the structure, which DFT may not use (40 atoms): 29 s on 4 vCPUs (Intel Xeon).", "r²SCAN single point (40 atoms, 24 k-points, spin-polarised): 42 s on 4 vCPUs (AMD EPYC).", "r²SCAN single point (40 atoms, 72 k-points): 12 s on 16 vCPUs (AMD EPYC).", "r²SCAN relaxation (40 atoms, 24 k-points, 6 steps): 16 s on 16 vCPUs (AMD EPYC).", "r²SCAN single point with band energies, 2 runs (40 atoms, 24 k-points): 18 s (bands at 12 k-points) and 27 s (bands at 39 k-points) on 16 vCPUs (AMD EPYC).", "Together these used 24 vCPU-minutes."]}}